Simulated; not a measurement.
{"formula": "Cu2GeSe3", "space_group": "Cc", "property": "point defect", "of": {"defect": "Se on Ge's site"}, "method": {"name": "HSE06 supercell at one k-point, with the atoms held where r²SCAN left them after a search in PBEsol, and corrected for its size", "program": "VASP 6.6.1, with our DFT code for the band gap and the permittivities, and pydefect 0.10.1 for the correction", "known_error": "This sort of defect wasn't checked systematically, but donors' levels deeper than 0.1 eV were 0.3 eV from measured ones on average, and anion vacancies' 0.5 eV; those tests had no host whose gap r²SCAN closes."}, "notes": ["Charges from +2 to −2 were calculated, in a supercell of 48 atoms whose images lie 10.4 Å apart. There, at one mean-value k-point, away from Γ, VASP relaxed 16 defect structures with PBEsol, and then, with r²SCAN, the best at each charge that the defect held. A relaxation stops, often at its first step in the second functional, once it is predicted to gain under 4 meV more in the first or 8 meV in the second, and that gain is counted. One that runs out of steps may have up to 50 meV left. The size correction (after Kumagai and Oba) uses a static permittivity of 14.4 to 19.3 by axis, from our DFT code's perturbation theory with r²SCAN. That functional gives this crystal a direct gap of only 0.12 eV, so the permittivity is a rough one, from a coarse k-mesh that avoids the points of high symmetry.", "Only the nearest neighbours are listed, so longer bonds may be left out.", "The remaining notes are on the crystal's structure and ground state.", "r²SCAN puts Cu's and Ag's filled d levels too high, so such a compound's gap is typically 0.6 to 1.1 eV too narrow, and can close."], "caution": "Some of these results are doubtful; see the notes after them.", "structure": {"cell": {"a": 6.784, "b": 11.822, "c": 6.826, "beta": 109.16}, "sites": [["Cu", "4a", 0, 0.0842, 0], ["Cu", "4a", 0.0117, 0.2521, 0.5025], ["Ge", "4a", 0.0228, 0.4129, 0.0196], ["Se", "4a", 0.3798, 0.0847, 0.1314], ["Se", "4a", 0.3851, 0.2498, 0.6321], ["Se", "4a", 0.3931, 0.4151, 0.1281]], "relaxed_in": "r²SCAN", "starting_structure": "a measured one from the Crystallography Open Database"}, "values": {"host_band_gap_eV": 0.46, "further_charges_may_be_stable": true}, "ground_state": {"method": "r²SCAN", "program": "our DFT code", "energy_above_hull_meV_per_atom": 12, "magnetic_order": "none"}, "notes_on_the_results": {"notes": ["VASP then ran HSE06 on three of the defect's structures and on the perfect cell, with the atoms held. Those are the states that were stable in r²SCAN or might become so, and the hybrid hasn't tested any other charge. The valence-band top is the perfect cell's highest level, moved by r²SCAN's step from its k-point to the true top, and the gap of 0.5 eV is HSE06's by our DFT code.", "A carrier is widely spread in the hybrid. In so small a cell its exchange with itself and the size correction then make its level too deep, so that isn't settled. In our tests such acceptors came out 0.15 to 0.35 eV deeper than measured.", "As the Fermi level rises through the gap, the defect's charge goes from 0 to −1. (0/−1) isn't settled, and came out 0.24 eV above the valence-band top and 0.22 eV below the conduction-band bottom. No positive state was found to be stable in the gap.", "Counting from the valence-band top, the study from r²SCAN's energies, in the same gap, has (0/−1) at 0.14 eV; (−1/−2) at 0.41 eV.", "At a charge of 0, it has 3 Se at 2.47 to 2.69 Å, where Ge had 4 Se at 2.37 to 2.51 Å (of which 1 Se is now 3.41 Å away), and lies 0.8 Å off the site. At a charge of −1, with one unpaired electron and 53% of the atoms' spin on three Se and two Cu, it has 3 Se at 2.48 to 2.72 Å, where Ge had 4 Se at 2.37 to 2.51 Å (of which 1 Se is now 3.39 Å away), and lies 0.8 Å off the site.", "At a charge of 0 a carrier has a wide orbital, which in so small a cell gains up to 0.13 eV too much by exchange with itself, so it may be bound that much less.", "The study in r²SCAN has this doubt. By a count of its electrons it could be a donor, but no run at a positive charge gave a state that is counted. r²SCAN's valence band lies above HSE06's, and may cover a donor level. So any level near that band may be wrong, and a positive charge may be stable."]}, "run_times": {"this_property": ["Our DFT code, r²SCAN single point (12 atoms, 36 k-points): 11 s on 4 vCPUs (Intel Xeon 6975P-C).", "Our DFT code, HSE06 single point with band energies, 2 runs (12 atoms, 4×4×4 k-mesh): 3.0 min (bands at 4 k-points) and 3.8 min (bands at 5 k-points) on 16 vCPUs (AMD EPYC).", "Our DFT code, HSE06 single point (12 atoms, 4×4×4 k-mesh): 2.2 min on 16 vCPUs (AMD EPYC).", "Our DFT code, r²SCAN single point with band energies (12 atoms, 80 k-points, bands at 4 k-points): 23 s on 4 vCPUs (AMD EPYC).", "Our DFT code, r²SCAN DFPT permittivity and Born charges with their ground state (12 atoms, 36 k-points): 4.6 min on 16 vCPUs (AMD EPYC).", "Our DFT code, r²SCAN DFPT Γ-point phonons with their ground state (12 atoms, 36 k-points): 34 min on 16 vCPUs (AMD EPYC).", "pydefect, finite-size charge corrections, 15 runs: 2 to 3 s each on 4 vCPUs (AMD EPYC), summing to 36 s.", "Its runs, timed or not, include those on the perfect crystal, and the semilocal search for the defect's structures."]}}